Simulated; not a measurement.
{"formula": "ZnSn2O5", "space_group": "Cmcm", "property": "surface energy and band edges", "of": {"face": "(1 1 0)", "termination": "2 O, with O at 0.30 Å beneath it as cut"}, "method": {"name": "r²SCAN on a slab, with HSE06 for the band edges that are marked so", "program": "dft", "known_error": "In our tests on ten faces, ionisation energies were on average 0.4 eV off in HSE06 and 0.8 in r²SCAN, and up to 1.1 and 1.7 too low (MgO), and seven faces' affinities 0.3 and 0.4 eV off on average, and up to 0.9 and 1.2; the surface energy is untested."}, "notes": ["The band edges are the crystal's own, and leave out the face's states in the gap.", "The cut breaks 7.0 Sn–O (2.05 Å) and 3.5 Zn–O (2.19 Å) bonds per nm², for the two new faces together.", "The slab is bare and stoichiometric. A learned potential (PET-OMat) chose its cut and starting positions, from which r²SCAN relaxed it, with its middle held. A reconstruction may have been missed.", "The values leave out spin–orbit coupling.", "The remaining notes are on the crystal's structure and ground state.", "The gap of an oxide of Zn, Cd, In or tetravalent Sn in r²SCAN is often half the real one."], "values": {"surface_energy_J_per_m2": 0.89, "ionisation_energy_eV": 6.66, "electron_affinity_eV": 5.04, "ionisation_energy_hse06_eV": 7.46, "electron_affinity_hse06_eV": 4.71, "gap_at_face_eV": 1.51, "filled_surface_states_above_valence_top_eV": 0.12, "tensile_surface_stress_averaged_over_directions_N_per_m": 1.1, "outer_atoms_move_out_from_slab_middle_A": {"O": -0.03}}, "structure": {"cell": {"a": 3.937, "b": 10.326, "c": 10.28}, "sites": [["Zn", "4c", 0, 0.1823, 0.25], ["Sn", "8f", 0, 0.1368, 0.567], ["O", "4c", 0, 0.7752, 0.25], ["O", "8f", 0, 0.0513, 0.1135], ["O", "8f", 0, 0.3076, 0.06]], "relaxed_in": "r²SCAN", "starting_structure": "a calculated one from the Alexandria database", "slab": {"atoms": 80, "thickness_A": 18.4, "surface_cell": {"a": 5.53, "b": 10.28, "gamma": 90.0}}}, "ground_state": {"method": "r²SCAN", "program": "dft", "energy_above_hull_meV_per_atom": 85, "magnetic_order": "none"}, "run_times": {"this_property": ["The learned potential PET-OMat, first guess at the structure, which DFT may not use (16 atoms): 12 s on 4 vCPUs (AMD EPYC).", "The learned potential PET-OMat, screening and relaxations of candidate slabs, 3 runs (at most 128 atoms): from 37 s (1 face) to 6.4 min (15 faces) on 16 vCPUs (Intel Xeon), summing to 7.8 min.", "r²SCAN relaxation in a fixed cell, 7 runs (cell with vacuum): from 18 s (32 atoms, 9 k-points, 5 steps) to 2.3 min (144 atoms, 4 k-points, 9 steps) on 16 vCPUs, summing to 5.1 min.", "r²SCAN relaxation in a fixed cell (16 atoms, 15 k-points, cell with vacuum, 5 steps): 27 s on 4 vCPUs (AMD EPYC).", "r²SCAN single point, 8 runs (cell with vacuum): from 14 s (32 atoms, 36 k-points) to 45 s (144 atoms, 4 k-points) on 16 vCPUs (AMD EPYC), summing to 3.5 min.", "r²SCAN single point, 9 runs: from 9 s (16 atoms, 108 k-points) to 47 s (32 atoms, 12 k-points, cell with vacuum) on 4 vCPUs (AMD EPYC), summing to 3.5 min.", "r²SCAN single point with band energies, 4 runs (cell with vacuum): from 36 s (32 atoms, 36 k-points, bands at 43 k-points) to 95 s (144 atoms, 4 k-points, bands at 12 k-points) on 16 vCPUs (AMD EPYC), summing to 4.5 min.", "r²SCAN single point with band energies, 2 runs (16 atoms, bands at 1 k-point): 9 s (81 k-points) and 9 s (48 k-points) on 4 vCPUs (AMD EPYC).", "HSE06 single point with band energies (16 atoms, 81 k-points, bands at 3 k-points): 44 s on 16 vCPUs (AMD EPYC).", "HSE06 single point, 4 runs (cell with vacuum): from 25 s (16 atoms, 16 k-points) to 3.8 min (96 atoms, 4 k-points) on 16 vCPUs (AMD EPYC), summing to 6.3 min.", "Together these used 7.7 vCPU-hours.", "These runs were for 4 cuts of its faces together."]}}